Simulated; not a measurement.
{"formula": "CeSmO2Cl2", "space_group": "P4mm", "property": "relaxed structure and formation energy", "method": {"name": "r²SCAN+U (U = 1 eV on Ce)", "program": "our DFT code", "known_error": "On oxides and halides of Ce and uranium in our tests, it missed measured formation enthalpies by 0.04 eV per atom on average."}, "notes": ["A learned potential took the relaxation's first steps, and DFT finished it. No distortion of lower symmetry was looked for, except any that an order of spins or orbitals brings, so the crystal may be unstable against one.", "The hull is built from a list of measured and predicted phases of these elements, in the same method. Most of those were relaxed by a learned potential and then loosely by DFT, which in a few left the potential's cell as it was.", "The energies of the metals with a U, and of O₂, F₂ and Cl₂, each have a shift that is fitted to measured formation enthalpies.", "A label such as Cl1 counts that element's sites, in the structure's order.", "Our list of phases has no other structure of this formula, so none was compared.", "Sm is calculated as trivalent, with its 4f electrons held in the core, so their moment and levels are left out. Its PAW file is pslibrary's, regenerated with an added f projector that was set by agreement with VASP.", "Holding 4f in the core leaves false steps in formation energy from one lanthanide to the next. In our tests against measurement, and relative to La₂O₃, the sesquioxides in plain r²SCAN are bound too weakly by 0.4 eV for each Pr, 0.25 for Nd and 0.1 for Sm, and too strongly by up to 0.1 for Tb to Er and 0.2 for Tm. Gd's and Lu's, with 4f in the valence, are 0.15 and 0.2 too weak on that scale. The steps are smaller in alloys. The energy above the hull mostly cancels these steps. A frozen 4f shell overstates the lanthanides' contraction. In our r²SCAN tests against measured cells, insulators' volumes were typically 2% too large with Pr or Nd and 1 to 2% too small with Dy to Tm, against 0.5% too large with Y, La or Lu. Sm's empty 4f level may really lie below the conduction band, and narrow the gap.", "In our tests on UO₂, CeO₂ and CeF₃, the gap in r²SCAN+U was about 1 to 3 eV too narrow (against the measured gaps in Chen and Kaltsoyannis, J. Phys. Chem. C 126, 11426, 2022; Lukens et al., Chemical Science, 2023; and Itoh et al., Journal of Luminescence, 2009).", "r²SCAN+U can choose the wrong magnetic order, or give one to a crystal that really has none."], "caution": "Some of these results are doubtful; see the notes after them.", "structure": {"cell": {"a": 4.032, "c": 6.818}, "sites": [["Ce", "1a", 0, 0, 0], ["Sm", "1b", 0.5, 0.5, 0.3456], ["O", "2c", 0.5, 0, 0.1771], ["Cl", "1a", 0, 0, 0.539], ["Cl", "1b", 0.5, 0.5, 0.7985]], "relaxed_in": "r²SCAN+U (U = 1 eV on Ce)", "before_relaxation": {"source": "a calculated one from the Open Quantum Materials Database", "space_group": "P4mm", "cell": {"a": 4.062, "c": 6.803}, "sites": [["Ce", "1a", 0, 0, 0], ["Sm", "1b", 0.5, 0.5, 0.3492], ["O", "2c", 0.5, 0, 0.1844], ["Cl", "1a", 0, 0, 0.5492], ["Cl", "1b", 0.5, 0.5, 0.805]]}}, "values": {"formation_energy_eV_per_atom": -3.487, "energy_above_hull_meV_per_atom": 4, "band_gap_eV": 1.42, "gap_is_direct": false, "least_direct_gap_eV": 1.44, "density_g_per_cm3": 5.89, "volume_Å3_per_atom": 18.47, "magnetic_order_without_the_4f_moments_of_Sm": "ferromagnetic", "kind_of_order_is_decided_in_this_method": false, "net_moment_without_the_4f_moments_of_Sm_μB_per_formula_unit": 1.0, "dimensions_of_bonding": 3, "is_polar": true, "nearest_neighbours_Å": {"Sm–O": 2.32, "Ce–O": 2.35, "Sm–Cl": 3.09}, "neighbours": {"Ce": "4 O at 2.35 Å and 5 Cl (1 at 3.14 and 4 at 3.16 Å) [1 more Cl at 3.67 Å]", "Sm": "4 O at 2.32 Å and 5 Cl (1 at 3.09 and 4 at 3.14 Å) [1 more Cl at 3.73 Å]", "O": "2 Sm at 2.32 Å and 2 Ce at 2.35 Å", "Cl1": "4 Sm at 3.14 Å and 1 Ce at 3.14 Å", "Cl2": "1 Sm at 3.09 Å and 4 Ce at 3.16 Å"}, "shortest_distances_of_other_pairs_Å": {"Ce–Sm": 3.7}, "lowest_mixture_of_other_formulas": [{"formula": "CeOCl", "space_group": "P4/nmm", "share_of_atoms": 0.5, "formation_energy_eV_per_atom": -3.513, "structure_is_from": "the Materials Project"}, {"formula": "SmOCl", "space_group": "P4/nmm", "share_of_atoms": 0.5, "formation_energy_eV_per_atom": -3.468, "structure_is_from": "the Materials Project"}], "energy_above_that_mixture_meV_per_atom": 4}, "notes_on_the_results": {"notes": ["Another state ties with parallel spins, which are shown by convention.", "Through its 4 O and 5 Cl, Ce shares faces with 4 Ce, edges with 8 Sm, and corners with 4 Ce. Through its 4 O and 5 Cl, Sm shares faces with 4 Sm, edges with 8 Ce, and corners with 4 Sm.", "The formation energy is relative to Ce's fitted energy, rhombohedral Sm, O₂'s fitted energy and Cl₂'s fitted energy.", "The magnetic order is undecided, since the lowest states are too close to rank with confidence.", "The gap depends on the order: in r²SCAN+U and on the same k-points, another state, with opposed spins and no net moment, has a gap that is 0.23 eV wider.", "Occupations of the f shells' natural orbitals, out of 1 for each spin, with U = 1 eV on Ce: Ce, majority 0.99, 0.03, 0.02 × 3, 0.01 × 2 and minority 0.03, 0.02 × 3, 0.01 × 3.", "The electrons with a U may settle in several states, and this is the lowest that a search found in this cell. The orbitals with a U have less symmetry than the starting structure, and the atoms were free to follow. The moment on Ce is the spin alone, without the orbital moment, which opposes the spin and is usually larger.", "The band gap is indirect, from Z to Γ. Both edges of the gap belong to the majority spin. The least direct gap within one spin lies at Γ."]}, "run_times": {"relaxation_and_ground_state": ["The learned potential PET-OMat, first guess at the structure, which DFT may not use (6 atoms): 5 s on 4 vCPUs (AMD EPYC).", "Our DFT code, r²SCAN+U single point, 16 runs: from 19 s (6 atoms, 90 k-points, light settings) to 43 s (6 atoms, 96 k-points, spin-polarised, light settings) on 4 vCPUs (Intel Xeon), summing to 8.8 min.", "Our DFT code, r²SCAN+U search for the lowest filling of the orbitals, 2 runs (6 atoms, spin-polarised, light settings): 15 s (24 k-points) and 79 s (32 k-points) on 4 vCPUs (Intel Xeon).", "Our DFT code, r²SCAN+U relaxation, 2 runs (6 atoms, spin-polarised): 1.9 min (90 k-points, 5 steps) and 2.0 min (96 k-points, 6 steps) on 4 vCPUs (Intel Xeon).", "Our DFT code, r²SCAN+U relaxation, 3 runs (spin-polarised, 2 steps): from 45 s (6 atoms, 336 k-points) to 96 s (12 atoms, 192 k-points) on 16 vCPUs (Intel Xeon), summing to 3.2 min.", "Our DFT code, r²SCAN+U single point with band energies (6 atoms, 384 k-points, bands at 116 k-points, spin-polarised): 46 s on 16 vCPUs (Intel Xeon).", "Our DFT code, r²SCAN+U single point with band energies (6 atoms, 384 k-points, bands at 18 k-points, spin-polarised): 1.7 min on 4 vCPUs (Intel Xeon).", "Together these used 2.1 vCPU-hours."]}}